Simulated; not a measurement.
{"formula": "ScMgPd6", "space_group": "P4/mmm", "property": "relaxed structure and formation energy", "method": {"name": "r²SCAN", "program": "dft", "known_error": "On alloys and other crystals with few anions or none in our tests, it missed measured formation enthalpies by 0.05 eV per atom and volumes by 1.5% on average. Its competing phases and elements may have used any of our builds. Put on one zero, their energies agreed within 0.13 meV per atom in nine of ten, but about one magnetic run in fifty ended in another state."}, "notes": ["A learned potential took the relaxation's first steps, and DFT finished it. No distortion of lower symmetry was looked for, except any that an order of spins or orbitals brings, so the crystal may be unstable against one.", "The hull is built from a list of measured and predicted phases of these elements, in the same method. Most of those were relaxed by a learned potential and then loosely by DFT, which in a few left the potential's cell as it was.", "In our tests the cohesive energies of 22 transition metals missed by 0.4 eV per atom on average, and a compound carries its elements' errors in proportion.", "The states at the Fermi level are averaged over about 0.1 eV.", "A label such as Pd1 counts that element's sites, in the structure's order.", "The formation energy is relative to hcp Sc (ferromagnetic in r²SCAN, unlike the real metal; the moments lower that metal by about 40 meV per Sc atom), hcp Mg and fcc Pd (ferromagnetic in r²SCAN, unlike the real metal; the moments lower that metal by about 10 meV per Pd atom).", "Our list of phases has no other structure of this formula, so none was compared."], "structure": {"cell": {"a": 3.952, "c": 7.916}, "sites": [["Sc", "1a", 0, 0, 0], ["Mg", "1b", 0, 0, 0.5], ["Pd", "1c", 0.5, 0.5, 0], ["Pd", "1d", 0.5, 0.5, 0.5], ["Pd", "4i", 0, 0.5, 0.2512]], "relaxed_in": "r²SCAN", "before_relaxation": {"source": "a calculated one from the Alexandria database", "space_group": "P4/mmm", "cell": {"a": 3.988, "c": 7.985}, "sites": [["Sc", "1a", 0, 0, 0], ["Mg", "1b", 0, 0, 0.5], ["Pd", "1c", 0.5, 0.5, 0], ["Pd", "1d", 0.5, 0.5, 0.5], ["Pd", "4i", 0, 0.5, 0.251]]}}, "values": {"formation_energy_eV_per_atom": -0.664, "energy_above_hull_meV_per_atom": 5, "cohesive_energy_eV_per_atom": 4.46, "band_gap_eV": 0.0, "states_at_fermi_level_per_eV_per_atom": 0.83, "unenhanced_sommerfeld_coefficient_mJ_per_K2_per_mol_of_atoms": 1.97, "density_g_per_cm3": 9.51, "volume_Å3_per_atom": 15.46, "magnetic_order": "none", "dimensions_of_bonding": 3, "is_polar": false, "nearest_neighbours_Å": {"Mg–Pd": 2.79, "Pd–Pd": 2.79, "Sc–Pd": 2.79}, "neighbours": {"Sc": "12 Pd (4 at 2.79 and 8 at 2.80 Å) [cuboctahedron]", "Mg": "12 Pd at 2.79 Å [cuboctahedron]", "Pd1": "4 Sc at 2.79 Å and 8 Pd at 2.80 Å [cuboctahedron]", "Pd2": "8 Pd at 2.79 Å and 4 Mg at 2.79 Å [cuboctahedron]", "Pd3": "2 Mg at 2.79 Å, 8 Pd (6 at 2.79 and 2 at 2.80 Å) and 2 Sc at 2.80 Å [cuboctahedron]"}, "shortest_distances_of_other_pairs_Å": {"Sc–Sc": 3.95, "Mg–Mg": 3.95, "Sc–Mg": 3.96}, "lowest_mixture_of_other_formulas": [{"formula": "MgPd3", "space_group": "I4/mmm", "share_of_atoms": 0.5, "formation_energy_eV_per_atom": -0.471, "structure_is_from": "the Materials Project"}, {"formula": "ScPd3", "space_group": "Pm-3m", "share_of_atoms": 0.5, "formation_energy_eV_per_atom": -0.867, "structure_is_from": "the Materials Project"}], "energy_above_that_mixture_meV_per_atom": 5}, "notes_on_the_results": {"notes": ["The relaxed crystal is itself among the listed phases, one from Alexandria.", "No lower state came from starting with parallel or opposed spins."]}, "run_times": {"relaxation_and_ground_state": ["The learned potential PET-MAD, first guess at the structure, which DFT may not use (8 atoms): 8 s on 4 vCPUs (Intel Xeon).", "r²SCAN single point, 17 runs (8 atoms): from 9 s (294 k-points, light settings) to 26 s (294 k-points, spin-polarised, light settings) on 4 vCPUs (Intel Xeon), summing to 4.8 min.", "r²SCAN relaxation (8 atoms, 294 k-points, 6 steps): 19 s on 4 vCPUs (Intel Xeon).", "r²SCAN single point with band energies (8 atoms, 384 k-points, bands at 178 k-points): 22 s on 4 vCPUs (Intel Xeon).", "Together these used 23 vCPU-minutes."]}}